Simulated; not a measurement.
{"formula": "Pd12Pt3Ag", "space_group": "P4/mmm", "property": "plasma frequency and Fermi velocity", "method": {"name": "r²SCAN", "program": "The DFT code and BoltzTraP2 26.3.1", "known_error": "In our tests on 28 metals, its plasma frequencies missed the measured ones by 13% in the median and were mostly too high, most of all in the magnets Fe and FeSn, at 1.7 and 2.6 times the measured."}, "notes": ["The sums over the Fermi surface are at 300 K, without spin–orbit coupling. The plasma frequency is Drude's, unscreened. All electrons are taken to have one mean free path λ, which isn't calculated. Correlations that make electrons heavier are left out.", "These are the figures of the magnetic order that is given, and can change much with that order.", "The remaining notes are on the crystal's structure and ground state.", "The magnetic orders were compared without spin–orbit coupling, which is strong on Pt, and can change which is lowest."], "caution": "Some of these results are doubtful; see the notes after them.", "structure": {"cell": {"a": 3.923, "c": 15.728}, "sites": [["Pd", "1a", 0, 0, 0], ["Pd", "1b", 0, 0, 0.5], ["Pd", "2g", 0, 0, 0.2488], ["Pd", "4i", 0, 0.5, 0.1245], ["Pd", "4i", 0, 0.5, 0.3725], ["Pt", "1c", 0.5, 0.5, 0], ["Pt", "2h", 0.5, 0.5, 0.2478], ["Ag", "1d", 0.5, 0.5, 0.5]], "relaxed_in": "r²SCAN", "starting_structure": "a calculated one from the Alexandria database"}, "values": {"plasma_frequency_eV": 4.95, "rms_fermi_velocity_1e5_m_per_s": 3.27, "resistivity_times_mean_free_path_1e-16_ohm_m2": 8.75, "lowest_plasma_frequency_eV": 4.39, "highest_plasma_frequency_eV": 5.21, "resistivity_times_mean_free_path_along_best_axis_1e-16_ohm_m2": 7.82, "resistivity_times_mean_free_path_along_worst_axis_1e-16_ohm_m2": 11.5, "spin_polarisation_of_current_percent": 13}, "ground_state": {"method": "r²SCAN", "program": "dft", "energy_above_hull_meV_per_atom": 13, "magnetic_order": "ferromagnetic", "kind_of_order_is_decided_in_this_method": false}, "notes_on_the_results": {"notes": ["The plasma frequency is 5.21 eV in the ab plane and 4.39 along c, with a root mean square of 4.95.", "The resistivity times λ is 7.82 × 10⁻¹⁶ Ω m² in the ab plane and 11.5 along c, with a harmonic mean of 8.75.", "The mean plasma frequency is 3.73 eV for the majority spin and 3.26 eV for the minority spin, which add in squares. In these sums the two spins have 0.36 and 0.97 states per eV and atom, with root-mean-square velocities of 4.71 and 2.52 × 10⁵ m/s. With one relaxation time, the current's spin polarisation is 13%, in favour of the majority spin.", "A check of the slopes at some points suggests that the interpolation makes the plasma frequency about 3% too low.", "The remaining notes are on the crystal's structure and ground state.", "The magnetic order is undecided, since the lowest states are too close to rank with confidence. DFT often gives a metal weak moments that the real one lacks, so this one's may not be real.", "Spin–orbit coupling takes the ground state's largest spin moment from 0.44 to 0.30 μB."]}, "run_times": {"this_property": ["r²SCAN single point with band energies, 79 runs (16 atoms, 1,152 k-points, spin-polarised): from 65 s (bands at 44 k-points) to 4.0 min (bands at 250 k-points) on 16 vCPUs, summing to 3.3 h.", "BoltzTraP2, band interpolation and Boltzmann transport, 5 runs (16 atoms): from 18 s (40 bands, 44 irreducible k-points) to 48 s (41 bands, 1,377 irreducible k-points) on 4 vCPUs (AMD EPYC), summing to 2.4 min.", "BoltzTraP2, band interpolation and Boltzmann transport, 2 runs (16 atoms, 41 bands): 1.9 min (3,750 irreducible k-points) and 8.2 min (10,008 irreducible k-points) on 32 vCPUs.", "Together these used 59 vCPU-hours."]}}